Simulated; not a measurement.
{"formula": "SrCaLa", "space_group": "P4/nmm", "property": "Bader charges", "method": {"name": "r²SCAN, with Bader's analysis of the density", "program": "our DFT code", "known_error": "In our tests on over 100 crystals, our DFT code's and VASP's mean charges of an element differed by 0.01 e in the median, and by about 0.3 e at most, in perchlorates, where our DFT code's match a calculation with all the electrons."}, "notes": ["A Bader charge is not an oxidation state: in a salt it's usually smaller, and in an alloy it also counts how the atoms share the space.", "Our own script averages the atoms' charges, and gives any maximum of the density on a bond between two like atoms of a non-metal or metalloid to those atoms.", "Electrons between the atoms, as in an electride, count as an atom's unless the density has a maximum there.", "The remaining notes are on the crystal's structure and ground state.", "r²SCAN can give a metal moments that are too large, or that the real one lacks, and can choose the wrong order."], "caution": "The crystal's structure or ground state is in some doubt; see the notes after the results.", "values": {"mean_charges_e": {"Sr": 0.4, "Ca": 0.16, "La": -0.54}, "mean_basin_volumes_Å3": {"Sr": 43.5, "Ca": 41.3, "La": 52.2}, "electrons_outside_the_atoms_per_formula_unit": 0.02}, "structure": {"origin_choice": 2, "cell": {"a": 3.977, "c": 17.357}, "sites": [["Sr", "2c", 0.25, 0.25, 0.0956], ["Ca", "2c", 0.25, 0.25, 0.7271], ["La", "2c", 0.25, 0.25, 0.4301]], "relaxed_in": "r²SCAN", "starting_structure": "a calculated one from the Alexandria database"}, "ground_state": {"method": "r²SCAN", "program": "our DFT code", "energy_above_hull_meV_per_atom": 34, "magnetic_order": "antiferromagnetic"}, "notes_on_the_results": {"notes": ["The density has maxima away from the nuclei, whose 0.02 electrons per formula unit belong to no atom.", "The remaining notes are on the crystal's structure and ground state.", "In its magnetic order, a distortion strains the crystal by up to 0.2%, which is averaged out in the structure that is given."]}, "run_times": {"this_property": ["Our DFT code, r²SCAN single point with Bader charges, 2 runs (12 atoms, 200 k-points, spin-polarised): 3.9 to 12 min each on 16 vCPUs (AMD EPYC)."]}}